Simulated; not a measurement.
{"formula": "Cs2KGaI4", "space_group": "P2/m", "property": "band gap", "method": {"name": "HSE06, without phonons or spin–orbit coupling, but for the values that name the coupling", "program": "dft", "known_error": "In our tests on 31 oxides and halides of Zn, Cd, Ga, In, Ge, Sn or Sb, HSE06's gap was nearly always narrower than the measured one, by 0.55 eV on average."}, "notes": ["The change that spin–orbit coupling makes to the gap is from HSE06 made self-consistent with it.", "Coordinates of k are in the reciprocal axes of the conventional cell."], "values": {"band_gap_eV": 3.78, "gap_type": "indirect", "valence_top_at": "zone-boundary point k = (0, 0.5, 0.5)", "conduction_bottom_at": "zone-boundary point k = (0, 0, 0.5)", "least_direct_gap_eV": 3.97, "least_direct_gap_at": "zone-boundary point k = (0.5, 0, 0)", "band_gap_with_spin_orbit_eV": 3.7, "least_direct_gap_with_spin_orbit_eV": 3.86}, "structure": {"cell": {"a": 8.759, "b": 5.051, "c": 8.968, "beta": 108.91}, "sites": [["Cs", "1a", 0, 0, 0], ["Cs", "1e", 0.5, 0.5, 0], ["K", "1f", 0, 0.5, 0.5], ["Ga", "1g", 0.5, 0, 0.5], ["I", "2m", 0.2478, 0, 0.7166], ["I", "2n", 0.2703, 0.5, 0.2874]], "relaxed_in": "r²SCAN+rVV10", "starting_structure": "a calculated one from the Alexandria database"}, "ground_state": {"method": "r²SCAN+rVV10", "program": "dft", "energy_above_hull_meV_per_atom": 99, "band_gap_eV": 3.31, "band_gap_with_spin_orbit_eV": 3.23, "magnetic_order": "none"}, "run_times": {"this_property": ["HSE06 single point with band energies, 2 runs (8 atoms): 9 s (18 k-points, bands at 7 k-points) and 12 s (12 k-points, bands at 3 k-points) on 16 vCPUs.", "HSE06+SOC single point with band energies (8 atoms, 12 k-points, bands at 3 k-points): 1.7 min on 16 vCPUs (Intel Xeon).", "Together these used 32 vCPU-minutes."]}}